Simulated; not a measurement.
{"formula": "ScCo2RhC", "space_group": "P4/mmm", "property": "magnetocrystalline anisotropy and orbital moments", "method": {"name": "r²SCAN with spin–orbit coupling, in the projected form, by second variation, summed by tetrahedra, without the spins' canting", "program": "dft", "known_error": "On 20 ferromagnetic metals in our tests, given their measured structures and orders, it had the measured easy direction for 16 and the anisotropy constant within a factor of two for 10, but another order can reverse its sign. r²SCAN has no unique form for spins that can tilt. On 60 random magnets with small cells, in the DFT code but with smearing, older PAW data and coarser k-meshes, the spin–orbit part in its multicollinear form, which we trust less, differed from the projected form's by a median of 21%, and had the other sign for 6."}, "notes": ["In the calculated order, spins are opposed in all of the Co–Co pairs at 2.70 Å and in none at 3.82 Å. The real crystal's pattern can be another.", "The anisotropy is for 0 K, and includes the dipolar energy. We haven't tested the orbital moments against measurements.", "The remaining notes are on the crystal's structure and ground state.", "r²SCAN puts the magnetic metals Cr, Fe and Co too low in energy beside many of their compounds, so one that has been made can seem unstable, most of all where that element is among its competing phases.", "r²SCAN can give a metal moments that are too large, or that the real one lacks, and can choose the wrong order."], "values": {"anisotropy_constant_MJ_per_m3": 0.24, "anisotropy_energy_meV_per_magnetic_atom": 0.046, "easy_axis": "c", "direction_is_clear_of_the_k_point_error": true, "orbital_moments_μB": {"spins along c": {"Co": 0.038}, "spins along a": {"Co": 0.045}}}, "structure": {"cell": {"a": 3.823, "c": 4.125}, "sites": [["Sc", "1a", 0, 0, 0], ["Co", "2e", 0, 0.5, 0.5], ["Rh", "1c", 0.5, 0.5, 0], ["C", "1d", 0.5, 0.5, 0.5]], "relaxed_in": "r²SCAN", "starting_structure": "a calculated one from the Alexandria database"}, "ground_state": {"method": "r²SCAN", "program": "dft", "energy_above_hull_meV_per_atom": 150, "magnetic_order": "antiferromagnetic"}, "notes_on_the_results": {"notes": ["Spin–orbit coupling is added to the collinear state by second variation. In r²SCAN the spin moments within atomic spheres are Co ±1.29 μB.", "The easy axis is c. Spins at right angles to it, along a, cost 0.046 meV per magnetic atom more, so K = 0.243 MJ/m³, to within about 0.041 from the k-points and how they are summed.", "In meV per magnetic atom, the energy along a less that along c is made of +0.042 from spin–orbit coupling in second variation with smearing, −0.005 from removing the smearing and +0.009 from the dipolar fields between the atoms (without a sample's shape). Half the change in each element's spin–orbit energy is Sc −0.016, Co −0.044, Rh +0.105, C +0.001. That splits what two elements cause together equally between them, and would add up to the first part if second order were exact.", "Orbital moments are means over a site's atoms, projected on orthogonalised (Löwdin) atomic orbitals, in second variation, and positive where parallel to the atom's spin.", "The dipolar part is summed over the spin density of the run without spin–orbit coupling. It leaves out each atom's field on itself, taking an atom to be all the points that lie nearest to it. With touching spheres as the atoms, it would be +0.0068 meV per magnetic atom, in place of +0.0091.", "In its projected form, r²SCAN sees the spin density only along the direction that is being tested, so a tilt of the spins away from that direction has no exchange field. Symmetry lets the spins cant when they lie along some of these directions. The projected form leaves out the energy of that canting, which can exceed the whole anisotropy, and reverse its sign.", "The finest k-mesh has 5,488 points. The directions' energies are summed on it by tetrahedra, which have no smearing but converge more slowly with the k-mesh. The density, the spin and orbital moments and the elements' shares have a Gaussian smearing of 0.1 eV. The PAW data and the cutoff, of 561 eV, are the defaults of the DFT code."]}, "run_times": {"this_property": ["r²SCAN single point (5 atoms, 686 k-points, spin-polarised): 18 s on 4 vCPUs (Intel Xeon).", "NumPy and SciPy, dipolar sum over the spin density: 2 s on 4 vCPUs (Intel Xeon).", "r²SCAN single point with force-theorem magnetic anisotropy, continued from the converged state (5 atoms, 686 k-points, 5,488-point k-mesh for the non-self-consistent bands, spin-polarised): 2.0 min on 4 vCPUs (Intel Xeon).", "Together these used 9.3 vCPU-minutes."]}}